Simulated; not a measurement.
{"layers_of": "MeCp", "formula": "C6H7", "series": "Only the coverage changes.", "abbreviations": {"MeCp": "methylcyclopentadienyl, C6H7"}, "face": "HfN(100)", "about": "Part of a network of reactions for the thermal atomic layer deposition of HfN on itself. The slab was cut from the crystal at rev-vdW-DF2's lattice (a = 4.529 Å), and is 6.9 Å thick, with its lowest 50% of atoms held and Hf and N outermost. In rev-vdW-DF2 it had the lowest surface energy of 6 endings with the film's own formula, of 6 low-index faces that aren't polar, each in its smallest cell. In rev-vdW-DF2's tests of this slab with Cl, CO and an adatom, a finer k-mesh than the energies' moved an energy of adsorption by up to 0.02 eV (1.1%), a wider cell (where the site was the same) by 0.01 eV (0.6%), and more held layers by 0.07 eV (3.0%), where the percentages are of those energies' mean size. Its low work function can bring the program's warning of density in the vacuum, but 7.5 Å more vacuum moved the energies of NH₃, NH₂ and Br by at most 0.001 eV (0.1% of their binding). Vibrations are taken on a rigid slab, so by the reduced mass the stretch of a bond to one of its N, other than H's, can be a quarter or more too low.", "method": "Plane-wave PAW DFT in our DFT code. rev-vdW-DF2 made the structures and vibrations, from starts that learned potentials proposed, and r²SCAN+rVV10, optB88-vdW and RPBE are single points on those structures. optB88-vdW is close kin to rev-vdW-DF2, so their agreement shows little. RPBE has no dispersion, so it binds large fragments too weakly, to the slab and to each other. A star marks what is adsorbed. Energies are electronic, with no zero-point energy unless they say so. PET-MAD ran with D3 dispersion. The slab is Hf60N60, with its lowest 60 atoms held, in a cell of 1.54 nm² by 27.5 Å, with a dipole correction. Its k-mesh is 2×2 shifted for structures and 3×3 shifted for energies, which are extrapolated from a Gaussian smearing of 0.2 eV. Each energy had a search for lower electronic states. rev-vdW-DF2's also tested for a magnet, and the other methods have spin only where it found one. Each layer is the lowest that was found with every copy whole and touching the slab, and with no atom of the slab over about 1.8 Å from its site. It has to repeat with the cell, so an order that doesn't fit is missed. Copies may not come within bonding distance, of about 1.25 single bonds, except by metal, Si or B atoms, or as bare P. Nothing here tests a layer against breaking up, or against a compound of the film. The cell holds only a few copies, and some counts can't pack evenly in it. So where the binding jumps, and by how much, depends on the cell as well as on the ligand. ", "known_errors": ["Against 9 binding energies of H, O and small molecules on Ru, Rh and Ir, derived from measurements, the mean absolute error was 0.33 eV (29% of the mean size) in rev-vdW-DF2, 0.49 (43%) in r²SCAN+rVV10, 0.33 (29%) in optB88-vdW and 0.29 (25%) in RPBE. In rev-vdW-DF2, all of them were too strong. RPBE's error is mostly that of NH₃ and two alkanes, which it binds too weakly or not at all. In rev-vdW-DF2, 7 differences between them of over 0.2 eV (0.61 on average) were 25% off, and 100% had the right sign. So rev-vdW-DF2 missed our pass mark (0.2 eV and 25%, with differences under 50% off and 85% right in sign). Trends between faces are barely tested. No measured case had a halogen, a precursor or a large ligand, or was on Mo or a compound.", "Against the 7 densest layers seen in vacuum on Ru and Rh, the mean absolute error was 0.10 of a layer (17% of the mean size) in rev-vdW-DF2, 0.14 (23%) in r²SCAN+rVV10, 0.10 (17%) in optB88-vdW and 0.08 (14%) in RPBE. Ours end where one more molecule binds by under 30 kT, partly at assumed temperatures, and Cl's and Br's were 56% and 31% too dense in rev-vdW-DF2, though slow sticking may limit the measured ones. Against 2 measured falls of binding with coverage on Ru, the mean absolute error was 0.18 eV (41% of the mean size) in rev-vdW-DF2, 0.15 (34%) in r²SCAN+rVV10, 0.18 (40%) in optB88-vdW and 0.07 (16%) in RPBE. So rev-vdW-DF2 met our pass mark (20% in the layers, and 0.2 eV and 50% in the falls). No measured case was of a large ligand, or on Mo or a compound.", "For 42 random fragments and faces, a search twice as long from another seed differed by 0.010 eV a copy on average over 216 counts (4% of their mean change with coverage), and 0.24 at worst, where no atom of the slab had moved by over 0.8 Å. Where one had, it was 0.037 eV a copy on average over 69 counts (11% of their mean change with coverage), and 0.23 at worst.", "In 54 random cases with no spin in the narrower cells, VASP's r²SCAN+rVV10 gave the changes in a copy's mean energy with coverage within 0.011 eV of this program's on average (2.4% of their mean size), and 0.05 eV at worst."], "search": "At each count the learned potential PET-MAD began 80 to 96 relaxations, of ordered and random arrangements and of changes to the lowest. Another learned potential also ranked the lowest, with short anneals. DFT relaxed up to 5 of each count, and a lower one may exist.", "reaction": "6 CH4(g) → (MeCp)* + 8.5 H2(g)", "how_to_read": "A further copy's energy is the mean for those added since the row before. Structures have z from the clean slab's highest atom, and leave out H. Distances between copies leave out H.", "clean_face_in_rev-vdW-DF2": {"sides_Å": [[13.2, 0.0], [-6.21, 11.65]], "repeats_of_its_smallest_cell": 15, "work_function_eV": 2.87, "highest_atoms_Å": "Hf -0.38 8.16 -2.33; Hf 2.73 8.93 -2.33; Hf 5.84 9.71 -2.33; Hf 0.40 5.05 -2.33; Hf 3.51 5.83 -2.33; Hf 6.61 6.60 -2.33; Hf -3.49 7.38 -2.33; Hf 1.18 1.94 -2.33; Hf 4.28 2.72 -2.33; Hf 7.39 3.50 -2.33; Hf 10.50 4.27 -2.33; Hf -4.26 10.49 -2.33; Hf -1.16 11.26 -2.33; Hf 8.17 0.39 -2.33; Hf 11.27 1.17 -2.33; N -2.32 9.32 -2.29; N 0.79 10.10 -2.29; N 3.89 10.87 -2.29; N -1.54 6.21 -2.29; N 1.56 6.99 -2.29; N 4.67 7.77 -2.29; N 7.78 8.54 -2.29; N -0.77 3.11 -2.29; N 2.34 3.88 -2.29; N 5.45 4.66 -2.29; N 8.55 5.44 -2.29; N 0.01 0.00 -2.29; N 3.12 0.78 -2.29; N 6.22 1.55 -2.29; N 9.33 2.33 -2.29; Hf -2.32 9.32 -0.14; Hf 0.79 10.10 -0.14; Hf 3.89 10.87 -0.14; Hf -1.54 6.21 -0.14; Hf 1.56 6.99 -0.14; Hf 4.67 7.77 -0.14; Hf 7.78 8.54 -0.14; Hf -0.77 3.11 -0.14; Hf 2.34 3.88 -0.14; Hf 5.45 4.66 -0.14; Hf 8.55 5.44 -0.14; Hf 0.01 0.00 -0.14; Hf 3.12 0.78 -0.14; Hf 6.22 1.55 -0.14; Hf 9.33 2.33 -0.14; N -0.38 8.16 0.00; N 2.73 8.93 0.00; N 5.84 9.71 0.00; N 0.40 5.05 0.00; N 3.51 5.83 0.00; N 6.61 6.60 0.00; N -3.49 7.38 0.00; N 1.18 1.94 0.00; N 4.28 2.72 0.00; N 7.39 3.50 0.00; N 10.50 4.27 0.00; N -4.26 10.49 0.00; N -1.16 11.26 0.00; N 8.17 0.39 0.00; N 11.27 1.17 0.00"}, "layers": [{"copies": 1, "per_nm²": 0.6, "each_further_copy_eV": {"rev-vdW-DF2": 4.51, "r²SCAN+rVV10": 4.98, "optB88-vdW": 4.33, "RPBE": 6.38, "range": "2.05 eV, 41% of their mean size (0.65 eV without RPBE)", "signs": "agree"}, "in_rev-vdW-DF2": {"copies_by_their_bonds": {"C to 1 Hf (×2)": 1}, "bonds_to_the_slab_Å": {"C–Hf": "2.74 to 2.76"}, "mean_bader_charge_e": -0.69, "work_function_eV": 2.93, "largest_move_of_a_slab_atom_Å": 0.21, "structure_Å": "C -2.17 5.02 3.09; C -2.90 6.25 2.64; C -2.37 7.56 2.61; C -3.44 8.49 2.52; C -4.65 7.76 2.45; C -4.32 6.36 2.51"}}, {"copies": 2, "per_nm²": 1.3, "each_further_copy_eV": {"rev-vdW-DF2": 4.64, "r²SCAN+rVV10": 5.08, "optB88-vdW": 4.44, "RPBE": 6.58, "range": "2.14 eV, 41% of their mean size (0.64 eV without RPBE)", "signs": "agree"}, "mean_of_all_copies_eV": {"rev-vdW-DF2": 4.57, "r²SCAN+rVV10": 5.03, "optB88-vdW": 4.38, "RPBE": 6.48}, "in_rev-vdW-DF2": {"copies_by_their_bonds": {"C to 1 Hf (×5)": 1, "C to 1 Hf (×2)": 1}, "bonds_to_the_slab_Å": {"C–Hf": "2.49 to 2.81"}, "to_the_nearest_other_copy_Å": "4.26", "mean_bader_charge_e": -0.7, "work_function_eV": 2.87, "largest_move_of_a_slab_atom_Å": 0.59, "structure_Å": "C -1.80 9.37 2.74; C -0.37 9.77 2.63; C 0.76 8.89 2.66; C 1.94 9.68 2.75; C 1.56 11.04 2.77; C 0.14 11.10 2.69; C 7.76 4.09 3.12; C 9.20 4.17 2.67; C 9.98 5.35 2.62; C 11.35 4.99 2.51; C 11.42 3.58 2.47; C 10.09 3.07 2.54"}}, {"copies": 3, "per_nm²": 1.9, "each_further_copy_eV": {"rev-vdW-DF2": 4.51, "r²SCAN+rVV10": 4.99, "optB88-vdW": 4.28, "RPBE": 6.51, "range": "2.23 eV, 44% of their mean size (0.71 eV without RPBE)", "signs": "agree"}, "mean_of_all_copies_eV": {"rev-vdW-DF2": 4.55, "r²SCAN+rVV10": 5.02, "optB88-vdW": 4.35, "RPBE": 6.49}, "in_rev-vdW-DF2": {"copies_by_their_bonds": {"C to 1 Hf (×2)": 2, "C to 1 Hf (×5)": 1}, "bonds_to_the_slab_Å": {"C–Hf": "2.48 to 2.81"}, "to_the_nearest_other_copy_Å": "3.64 to 3.96", "mean_bader_charge_e": -0.68, "work_function_eV": 2.99, "largest_move_of_a_slab_atom_Å": 0.59, "structure_Å": "C -4.80 13.08 3.19; C -4.73 11.64 2.76; C -5.84 10.80 2.49; C -5.36 9.44 2.43; C -3.96 9.47 2.63; C -3.57 10.83 2.80; C -5.21 3.51 3.17; C -3.88 4.07 2.74; C -2.64 3.38 2.73; C -1.60 4.33 2.58; C -2.18 5.62 2.44; C -3.61 5.44 2.53; C 1.32 7.45 2.75; C 1.11 8.92 2.64; C 2.14 9.90 2.67; C 1.56 11.18 2.75; C 0.15 11.03 2.75; C -0.14 9.63 2.69"}}, {"copies": 4, "per_nm²": 2.6, "each_further_copy_eV": {"rev-vdW-DF2": 4.72, "r²SCAN+rVV10": 5.16, "optB88-vdW": 4.45, "RPBE": 7.12, "range": "2.67 eV, 50% of their mean size (0.71 eV without RPBE)", "signs": "agree"}, "mean_of_all_copies_eV": {"rev-vdW-DF2": 4.59, "r²SCAN+rVV10": 5.05, "optB88-vdW": 4.37, "RPBE": 6.65}, "in_rev-vdW-DF2": {"copies_by_their_bonds": {"C to 1 Hf (×5)": 2, "C to 1 Hf (×2)": 1, "C to 1 Hf (×3)": 1}, "bonds_to_the_slab_Å": {"C–Hf": "2.50 to 2.85"}, "to_the_nearest_other_copy_Å": "3.46 to 3.56", "mean_bader_charge_e": -0.68, "work_function_eV": 3.01, "largest_move_of_a_slab_atom_Å": 0.6, "structure_Å": "C 2.72 0.59 2.73; C 1.25 0.34 2.63; C 0.24 1.35 2.67; C -1.03 0.73 2.76; C -0.83 -0.67 2.77; C 0.57 -0.92 2.70; C 6.64 6.40 3.04; C 5.22 6.14 2.65; C 4.19 7.11 2.58; C 2.94 6.42 2.60; C 3.20 5.04 2.60; C 4.62 4.86 2.59; C -2.98 8.34 2.95; C -2.19 7.10 2.74; C -0.77 6.99 2.80; C -0.42 5.63 2.75; C -1.61 4.87 2.64; C -2.71 5.78 2.63; C 8.65 2.46 3.04; C 8.05 1.11 2.79; C 8.73 -0.13 2.84; C 7.77 -1.17 2.66; C 6.51 -0.58 2.48; C 6.68 0.85 2.52"}}, {"copies": 5, "per_nm²": 3.2, "each_further_copy_eV": {"rev-vdW-DF2": 6.42, "r²SCAN+rVV10": 7.12, "optB88-vdW": 6.21, "RPBE": 8.36, "range": "2.15 eV, 31% of their mean size (0.91 eV without RPBE)", "signs": "agree"}, "mean_of_all_copies_eV": {"rev-vdW-DF2": 4.96, "r²SCAN+rVV10": 5.47, "optB88-vdW": 4.74, "RPBE": 6.99}, "in_rev-vdW-DF2": {"copies_by_their_bonds": {"C to 1 Hf (×2)": 5}, "bonds_to_the_slab_Å": {"C–Hf": "2.43 to 2.77"}, "to_the_nearest_other_copy_Å": "3.18 to 3.43", "mean_bader_charge_e": -0.63, "work_function_eV": 3.54, "largest_move_of_a_slab_atom_Å": 0.23, "structure_Å": "C 8.03 -2.74 3.09; C 7.79 -1.31 2.73; C 8.68 -0.20 2.88; C 7.94 0.98 2.77; C 6.60 0.66 2.44; C 6.51 -0.78 2.44; C -0.91 6.46 3.01; C -1.82 5.37 2.51; C -3.24 5.46 2.53; C -3.78 4.15 2.52; C -2.70 3.23 2.49; C -1.49 3.97 2.47; C -2.66 13.16 4.44; C -3.86 12.85 3.61; C -5.17 13.34 3.87; C -6.08 12.63 3.10; C -5.38 11.72 2.26; C -3.96 11.90 2.57; C 9.00 8.86 3.92; C 7.59 8.75 3.43; C 6.47 9.41 3.98; C 5.31 8.93 3.35; C 5.67 7.98 2.37; C 7.12 7.90 2.39; C 6.07 5.43 4.22; C 4.81 5.13 3.48; C 3.53 5.66 3.78; C 2.56 4.92 3.09; C 3.20 3.96 2.27; C 4.64 4.12 2.49"}}, {"copies": 6, "per_nm²": 3.9, "each_further_copy_eV": {"rev-vdW-DF2": 6.42, "r²SCAN+rVV10": 6.96, "optB88-vdW": 6.21, "RPBE": 8.56, "range": "2.35 eV, 33% of their mean size (0.75 eV without RPBE)", "signs": "agree"}, "mean_of_all_copies_eV": {"rev-vdW-DF2": 5.2, "r²SCAN+rVV10": 5.72, "optB88-vdW": 4.98, "RPBE": 7.25}, "in_rev-vdW-DF2": {"copies_by_their_bonds": {"C to 1 Hf": 3, "C to 1 Hf (×2)": 2, "C to 1 Hf (×5)": 1}, "bonds_to_the_slab_Å": {"C–Hf": "2.38 to 2.77"}, "to_the_nearest_other_copy_Å": "3.00 to 3.27", "mean_bader_charge_e": -0.62, "work_function_eV": 3.87, "largest_move_of_a_slab_atom_Å": 0.28, "structure_Å": "C 2.11 9.92 4.38; C 1.51 10.99 3.52; C 1.70 12.34 3.83; C 0.74 13.11 3.16; C -0.01 12.27 2.32; C 0.50 10.90 2.50; C 2.64 3.92 5.20; C 3.73 4.30 4.24; C 4.38 5.57 4.25; C 5.31 5.61 3.22; C 5.22 4.38 2.47; C 4.23 3.57 3.18; C 0.95 7.47 2.85; C 0.59 6.10 2.39; C -0.69 5.50 2.36; C -0.52 4.08 2.31; C 0.88 3.82 2.31; C 1.56 5.06 2.32; C -2.21 12.16 5.06; C -2.36 10.96 4.18; C -3.01 10.87 2.96; C -2.86 9.52 2.43; C -2.16 8.79 3.47; C -1.84 9.66 4.49; C 10.76 5.62 5.43; C 9.95 5.16 4.26; C 9.15 5.93 3.43; C 8.58 5.11 2.39; C 9.03 3.75 2.69; C 9.87 3.80 3.80; C 5.75 12.44 3.08; C 5.77 11.04 2.57; C 6.91 10.19 2.56; C 6.47 8.85 2.46; C 5.05 8.85 2.36; C 4.62 10.22 2.39"}}, {"copies": 7, "per_nm²": 4.5, "each_further_copy_eV": {"rev-vdW-DF2": 7.39, "r²SCAN+rVV10": 7.99, "optB88-vdW": 7.13, "RPBE": 9.42, "range": "2.29 eV, 29% of their mean size (0.86 eV without RPBE)", "signs": "agree"}, "mean_of_all_copies_eV": {"rev-vdW-DF2": 5.51, "r²SCAN+rVV10": 6.04, "optB88-vdW": 5.29, "RPBE": 7.56}, "in_rev-vdW-DF2": {"copies_by_their_bonds": {"C to 1 Hf": 2, "C to 1 Hf (×2)": 2, "C to 1 Hf; H to 1 Hf": 1, "C to 1 Hf (×3)": 1, "C to 1 Hf (×2); H to 1 Hf": 1}, "bonds_to_the_slab_Å": {"C–Hf": "2.34 to 2.77", "H–Hf": "2.26 to 2.34"}, "to_the_nearest_other_copy_Å": "2.97 to 3.28", "mean_bader_charge_e": -0.59, "work_function_eV": 3.98, "largest_move_of_a_slab_atom_Å": 0.26, "structure_Å": "C 3.34 6.28 5.64; C 3.99 6.86 4.42; C 5.41 6.83 4.20; C 5.69 7.44 2.99; C 4.43 7.82 2.36; C 3.40 7.47 3.32; C -0.52 8.09 5.52; C -0.68 7.18 4.33; C -1.82 7.03 3.57; C -1.60 6.05 2.52; C -0.26 5.55 2.78; C 0.30 6.26 3.83; C 2.34 11.66 5.41; C 1.53 11.52 4.16; C 0.73 12.53 3.58; C 0.03 12.01 2.47; C 0.41 10.61 2.35; C 1.34 10.36 3.41; C 9.66 5.33 5.90; C 9.07 4.97 4.58; C 8.46 5.82 3.68; C 8.10 5.10 2.47; C 8.45 3.71 2.76; C 9.06 3.66 4.01; C 11.16 -1.04 3.61; C 11.43 0.14 2.74; C 10.56 1.24 2.62; C 11.34 2.41 2.36; C 12.68 2.00 2.21; C 12.75 0.58 2.39; C 1.68 2.84 4.24; C 2.84 3.19 3.36; C 4.13 2.65 3.55; C 5.06 3.48 2.91; C 4.37 4.49 2.20; C 2.94 4.27 2.44; C -4.36 11.20 5.28; C -4.07 10.45 4.02; C -4.92 9.46 3.46; C -4.26 8.83 2.39; C -2.95 9.44 2.26; C -2.88 10.45 3.28"}}], "denser_layers": "With 8 copies PET-MAD's relaxations left no such layer: two copies came within bonding distance (31 starts); a copy rose out of contact with the slab (1 start). DFT didn't try that count. So the last row is where the search ended, and a real layer may saturate before or after it.", "whether_the_methods_agree_on_further_copies": {"margin_eV": 0.05, "on_each_member's_sign": {"agree": 7, "disagree": 0}, "on_each_pair's_order": {"agree": 18, "disagree": 2, "too_close_to_tell": 1}}, "run_times": ["a search for a fragment's layers with the learned potential PET-MAD (237 atoms): 6,924 s on 16 vCPUs (Intel Xeon).", "anneals by molecular dynamics, and relaxations with a learned potential, and not DFT, 7 runs (133 to 211 atoms): 96 to 140 s each on one shared H100.", "relaxations with a learned potential, and not DFT, 7 runs (133 to 211 atoms): 2 to 3 s each on one shared H100.", "rev-vdW-DF2 relaxation of a slab in our DFT code, 31 runs (120 to 211 atoms): 125 to 2,725 s each on 16 vCPUs (AMD EPYC, Intel Xeon).", "a run of our DFT code that needed more memory, 7 runs (120 to 198 atoms): 265 to 345 s each on 16 vCPUs (AMD EPYC, Intel Xeon).", "rev-vdW-DF2 single point on a slab in our DFT code, with a search for lower electronic states, 8 runs (120 to 211 atoms): 641 to 1,102 s each on 32 vCPUs (AMD EPYC, Intel Xeon).", "r²SCAN+rVV10 single point on a slab in our DFT code, with a search for lower electronic states, 7 runs (120 to 198 atoms): 539 to 1,046 s each on 16 vCPUs (AMD EPYC, Intel Xeon).", "optB88-vdW single point on a slab in our DFT code, with a search for lower electronic states, 7 runs (120 to 198 atoms): 248 to 992 s each on 16 vCPUs (AMD EPYC, Intel Xeon).", "RPBE single point on a slab in our DFT code, with a search for lower electronic states, 7 runs (120 to 198 atoms): 159 to 426 s each on 16 vCPUs (AMD EPYC, Intel Xeon).", "rev-vdW-DF2 single point on a slab in our DFT code, with a search for lower electronic states (120 atoms): 122 s on 16 vCPUs (AMD EPYC).", "r²SCAN+rVV10 single point on a slab in our DFT code, with a search for lower electronic states (211 atoms): 358 s on 32 vCPUs (AMD EPYC).", "optB88-vdW single point on a slab in our DFT code, with a search for lower electronic states (211 atoms): 160 s on 32 vCPUs (Intel Xeon).", "RPBE single point on a slab in our DFT code, with a search for lower electronic states (211 atoms): 144 s on 32 vCPUs (AMD EPYC)."]}